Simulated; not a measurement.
{"series": "Loss of NH2 from Mo(NH2)ₙCl₅₋ₙ as a radical, in the gas", "what_changes": "the number of NH2 ligands, n", "about": "These values are gathered from the members' own records, and the series may have further members that aren't given here. A pair of members is compared in the methods that have both. The methods disagree on it if two put it in opposite orders, each by more than any stated margin, and it's otherwise too close to tell if one is within that margin. Signs are counted likewise. A percentage is null where the mean size is within the margin. Agreement between methods doesn't show that they're right.", "quantities": [{"quantity": "the reaction's enthalpy at 298 K, in kJ/mol", "methods_and_checks": ["Single points, in Gaussian bases, on PBE0-D3(BJ) structures, with shared vibrational and spin–orbit terms. CCSD(T) is in a triple-zeta basis, with MP2's correction to quadruple zeta. A member may never have been made. The check that follows covers only the members that are marked as within it. On 30 measured transition metals' bond enthalpies (nearly all to F, Cl or methyl, and none of them to Zr or Hf), ωB97M-V is off by a mean of 18 kJ/mol (4.8%), and passes the marks that were set beforehand."], "members": [{"member": "MoCl4(NH2)", "ωB97M-V": 203.8, "PBE0-D3(BJ)": 210.3, "r²SCAN-D4": 219.9, "ωB97M(2)": 226.0, "CCSD(T)": 218.5}, {"member": "MoCl3(NH2)2", "ωB97M-V": 231.6, "PBE0-D3(BJ)": 236.1, "r²SCAN-D4": 246.3, "ωB97M(2)": 254.0, "CCSD(T)": 247.8}, {"member": "MoCl2(NH2)3", "ωB97M-V": 259.7, "PBE0-D3(BJ)": 261.3, "r²SCAN-D4": 269.8, "ωB97M(2)": 279.2, "CCSD(T)": 274.3}, {"member": "MoCl(NH2)4", "note": "In ωB97M-V the singlet of MoCl(NH2)3 is only 9 kJ/mol higher, which is too little to be sure of its spin.", "ωB97M-V": 254.1, "PBE0-D3(BJ)": 258.1, "r²SCAN-D4": 268.4, "ωB97M(2)": 272.4, "CCSD(T)": 268.6}, {"member": "Mo(NH2)5", "ωB97M-V": 247.5, "PBE0-D3(BJ)": 258.4, "r²SCAN-D4": 279.9, "ωB97M(2)": 258.3, "CCSD(T)": 263.8}], "agreement": {"margin": 4.0, "all methods": {"on_each_member's_sign": {"agree": 5, "disagree": 0}, "on_each_pair's_order": {"agree": 7, "disagree": 2, "too_close_to_tell": 1}}, "PBE0-D3(BJ) against ωB97M-V": {"on_each_member's_sign": {"agree": 5, "disagree": 0}, "on_each_pair's_order": {"agree": 7, "disagree": 0, "too_close_to_tell": 3}, "mean_difference": 5.5, "mean_absolute_difference_as_percent_of_the_mean_size": 2.3, "mean_absolute_difference_in_changes_between_members_as_percent_of_their_mean_size": 15.7}, "r²SCAN-D4 against ωB97M-V": {"on_each_member's_sign": {"agree": 5, "disagree": 0}, "on_each_pair's_order": {"agree": 7, "disagree": 2, "too_close_to_tell": 1}, "mean_difference": 17.5, "mean_absolute_difference_as_percent_of_the_mean_size": 7.3, "mean_absolute_difference_in_changes_between_members_as_percent_of_their_mean_size": 34.5}, "ωB97M(2) against ωB97M-V": {"on_each_member's_sign": {"agree": 5, "disagree": 0}, "on_each_pair's_order": {"agree": 10, "disagree": 0}, "mean_difference": 18.6, "mean_absolute_difference_as_percent_of_the_mean_size": 7.8, "mean_absolute_difference_in_changes_between_members_as_percent_of_their_mean_size": 20.2}, "CCSD(T) against ωB97M-V": {"on_each_member's_sign": {"agree": 5, "disagree": 0}, "on_each_pair's_order": {"agree": 10, "disagree": 0}, "mean_difference": 15.3, "mean_absolute_difference_as_percent_of_the_mean_size": 6.4, "mean_absolute_difference_in_changes_between_members_as_percent_of_their_mean_size": 3.9}}}, {"quantity": "the length of the bond that breaks, in Å", "methods_and_checks": ["Relaxed in PBE0-D3(BJ), in the DFT code. On 33 measured gas-phase bond lengths, PBE0-D3(BJ) is off by a mean of 0.009 Å (0.5%), and passes the marks that were set beforehand."], "members": [{"member": "MoCl4(NH2)", "PBE0-D3(BJ)": 1.869}, {"member": "MoCl3(NH2)2", "PBE0-D3(BJ)": 1.911}, {"member": "MoCl2(NH2)3", "PBE0-D3(BJ)": 1.928}, {"member": "MoCl(NH2)4", "PBE0-D3(BJ)": 1.946}, {"member": "Mo(NH2)5", "PBE0-D3(BJ)": 1.976}]}]}